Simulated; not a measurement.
{"material": "amorphous SiO₂/largely crystalline HfO₂ with an oxide layer of P", "family": "dipole layers between amorphous silica and largely crystalline hafnia", "design": {"dopant": "P", "codopant": null, "share": 50}, "added_cations_1e14_per_cm2": {"P": 7.26}, "method": "Learned potentials made this structure. NEP89 quenched the two films, and PET-MAD relaxed them, and then, with every mass set to 25 u, melted the middle of the stack at 5000 K, held it at 3200 K for 4.5 ps, cooled it to 1400 K in 9 ps and then to 100 K, and relaxed it. r²SCAN at 500 eV (PAW, Γ point, dipole correction) then relaxed it for up to 12 steps, towards 0.12 eV/Å. Atoms tagged 0 stayed where the potentials put them, and those tagged 2 moved as one body. The undoped stacks' and crystalline oxides' values were calculated beforehand in the DFT code, with the same PAW files. A threshold shift is the vacuum step of a blank, which is the same stack with a layer of HfO₂, less this stack's. In trials with P alone, no chain of bonds joined the silica to the hafnia in 3 of 16 cells. The shift of such a cell is that of two separate faces with the oxide between them, and not of a bonded gate stack.", "check_against_measurements": "This method missed its check: for six elements, differences between mean shifts were 0.32 V off, where 0.25 was allowed and predicting no change gives 0.44. That supports a large change's direction, and not its size. The other quantities are unchecked. No measured shift was compared for P.", "limits": "There is no silicon channel, gate metal or fixed charge, and the layer was put at the interface by hand. The potentials have no explicit long-range electrostatics. PET-MAD's energies favour large dipoles more than r²SCAN's do, so it probably exaggerates differences between layers. The slab's free faces can set its gap. The melt's height is fixed by an assumed volume for each oxide, which the added thickness mostly repeats.", "note": "This is one small glass. Its step scatters from glass to glass by 0.6 to 1.2 V, depending on the layer, so only the mean of many is a prediction. A state's shares are as the DFT code divides it among the atoms, and another division would give other shares.", "zero_of_the_shifts": "The blank only adds HfO₂ to HfO₂, which should shift nothing, yet its vacuum step lies 0.26 ± 0.05 V from that of the stack with no layer, for an unknown cause. So the zero of these shifts is unsure by about that much, and those from the blank were mostly more negative than the measured ones.", "threshold_shift_of_all_cells_V": {"mean": -0.386, "standard_error": 0.126, "cells": 123, "mean_from_the_stack_with_no_layer": -0.117}, "r2SCAN": {"vacuum_step_hafnia_less_silica_eV": 0.028, "slab_gap_eV": 3.627, "highest_filled_state_shares": {"O": 0.96, "Si": 0.0, "Hf": 0.04, "P": 0.0}, "lowest_empty_state_shares": {"O": 0.36, "Si": 0.0, "Hf": 0.61, "P": 0.03}, "threshold_shift_V": -1.578, "largest_force_left_eV_per_angstrom": 0.381, "dopants": {"P": {"effective_coordination_number": 3.84, "oxygen_bond_angstrom": 1.533, "share_of_its_oxygens_on_Si": 0.07, "share_of_its_oxygens_on_Hf": 0.77}}, "Si_O_Si_bridges": 47, "oxygens_on_one_Si": 2, "O_O_bonds": 0}, "structure_from_the_learned_potentials": {"cell_angstrom": [10.5, 10.5, 31.0], "elements": "O O Si O O O O O O O Si O O O Si Si O O Si Si O O Si Si O O Si O Si Si O Si Si Si Si Si O Si Si O Si O Si O O O O O Si O O O O O O Si O O O O O O O Si O O Si O O O O O Hf O O Hf O O O O O Hf Hf Hf O Hf O O O O Hf O O O Hf O O Hf Hf O O O O O O O Hf O O O Hf Hf Hf O O O O O O O O Hf O O O Hf Hf Hf O Hf O Hf O O Hf O O O O Hf Hf Hf O O O P O O P O O P O P O O O P P O O P O O O O O O O O P O", "tags": "0101110100101101000010010111110001110000000001010000111101111101111110002112122122111122222122111122112112122111211221212211211212222112112212211111111111111111111111111111", "positions_angstrom": [[8.918, 8.432, 8.637], [1.819, 9.466, 13.592], [9.775, 1.052, 7.403], [8.007, 10.267, 10.388], [9.454, 8.147, 11.166], [5.676, 0.649, 11.285], [4.837, 8.443, 8.235], [9.7, 6.62, 13.299], [6.283, 1.078, 8.851], [0.777, 1.049, 6.816], [6.397, 7.815, 12.056], [5.702, 6.305, 5.807], [0.746, 0.0, 11.256], [4.742, 6.55, 10.184], [7.134, 6.383, 6.679], [0.575, 10.297, 12.873], [3.78, 4.45, 5.552], [2.109, 9.531, 5.691], [1.842, 8.138, 6.532], [5.511, 2.351, 8.205], [6.815, 7.463, 16.903], [2.535, 3.349, 7.505], [4.111, 5.93, 6.202], [7.839, 3.95, 10.614], [6.579, 3.515, 7.982], [9.858, 9.378, 13.378], [0.475, 1.288, 10.235], [3.812, 4.931, 11.977], [9.164, 8.057, 12.768], [8.357, 8.704, 10.108], [4.159, 5.885, 7.826], [8.142, 3.76, 7.705], [2.794, 3.078, 9.075], [0.527, 2.674, 12.703], [2.31, 4.511, 11.526], [10.032, 5.239, 12.502], [8.94, 2.442, 7.104], [2.239, 0.499, 6.389], [9.228, 8.556, 7.046], [8.087, 7.658, 6.277], [5.133, 6.892, 8.67], [8.111, 5.044, 6.679], [3.501, 2.99, 6.241], [4.367, 2.756, 9.274], [4.866, 2.257, 6.731], [10.318, 2.381, 11.24], [2.849, 6.98, 5.884], [6.292, 4.48, 10.704], [3.508, 9.333, 8.564], [3.264, 0.193, 7.67], [6.653, 6.576, 8.221], [2.259, 8.384, 8.101], [6.992, 7.918, 10.529], [1.016, 5.467, 11.83], [2.025, 3.076, 12.223], [4.498, 10.093, 11.494], [0.204, 7.961, 6.589], [2.364, 4.375, 9.912], [7.63, 2.345, 10.855], [5.957, 6.325, 12.471], [5.087, 8.737, 12.117], [0.455, 1.28, 13.535], [8.663, 4.085, 9.215], [6.942, 0.98, 10.346], [3.626, 9.784, 10.145], [8.734, 4.893, 11.584], [5.183, 5.48, 11.327], [1.864, 1.826, 9.59], [7.451, 1.626, 16.215], [9.102, 10.183, 6.794], [2.8, 1.732, 5.458], [9.939, 0.973, 9.023], [10.345, 7.981, 25.115], [1.3, 0.014, 21.646], [9.908, 9.673, 19.369], [6.844, 2.733, 25.117], [4.793, 0.004, 17.004], [1.597, 4.027, 25.489], [3.344, 1.258, 23.728], [3.294, 4.455, 19.855], [10.343, 9.233, 23.531], [3.345, 2.732, 25.115], [2.991, 0.686, 17.188], [7.051, 6.477, 21.141], [3.755, 6.864, 16.261], [1.786, 3.212, 19.085], [8.595, 1.588, 25.542], [3.344, 6.509, 23.73], [6.846, 6.508, 23.729], [8.593, 9.276, 25.489], [8.595, 5.396, 24.017], [5.906, 4.824, 17.309], [10.346, 6.511, 23.726], [1.594, 1.586, 25.54], [0.651, 8.247, 18.123], [9.029, 10.492, 21.746], [3.661, 0.234, 12.767], [10.225, 4.302, 21.454], [3.345, 7.982, 25.116], [5.094, 1.586, 25.541], [0.703, 7.683, 20.12], [0.616, 4.787, 19.596], [10.344, 1.259, 23.729], [2.26, 6.862, 18.29], [5.34, 5.458, 21.865], [5.095, 6.836, 25.541], [5.113, 8.558, 16.512], [6.844, 9.232, 23.533], [10.344, 3.983, 23.535], [4.568, 2.074, 21.557], [4.982, 3.813, 20.768], [10.036, 8.783, 21.55], [6.846, 7.981, 25.116], [2.02, 4.984, 16.832], [8.616, 5.308, 21.847], [5.09, 4.027, 25.49], [8.591, 4.028, 25.491], [4.045, 9.059, 14.74], [6.845, 1.259, 23.729], [2.959, 1.466, 19.126], [8.597, 6.836, 25.542], [5.094, 0.146, 24.016], [8.474, 7.793, 21.672], [1.8, 9.743, 17.671], [3.344, 3.982, 23.531], [10.189, 1.233, 20.673], [3.067, 0.934, 21.047], [1.593, 0.146, 24.014], [0.119, 2.058, 18.726], [5.094, 5.396, 24.017], [5.094, 9.276, 25.49], [8.593, 0.147, 24.016], [6.844, 3.981, 23.533], [1.417, 2.509, 20.964], [2.131, 6.173, 20.31], [1.593, 9.277, 25.487], [4.675, 8.326, 18.515], [9.164, 2.708, 21.228], [3.345, 9.231, 23.532], [10.345, 2.732, 25.117], [9.135, 2.285, 17.351], [1.594, 5.397, 24.017], [1.593, 6.836, 25.541], [5.664, 2.9, 18.995], [2.789, 0.677, 15.13], [2.382, 6.53, 16.764], [7.858, 6.861, 19.177], [0.037, 3.432, 16.335], [8.767, 10.279, 18.469], [9.392, 0.122, 17.129], [1.427, 5.441, 21.954], [1.536, 3.658, 16.019], [1.208, 7.323, 16.232], [3.151, 10.109, 14.105], [2.007, 3.693, 14.652], [9.306, 7.739, 17.373], [5.928, 8.137, 20.691], [7.889, 7.684, 17.94], [6.479, 0.714, 15.504], [7.581, 8.247, 13.068], [6.73, 9.733, 15.618], [4.602, 8.459, 20.046], [5.628, 1.293, 14.475], [4.159, 9.873, 20.454], [2.263, 2.669, 17.017], [7.604, 9.245, 18.404], [6.586, 4.857, 19.823], [8.308, 1.071, 19.111], [3.561, 7.49, 20.611], [10.18, 3.875, 13.39], [6.503, 4.076, 18.415], [7.991, 3.648, 18.132]]}, "structure_after_r2SCAN": {"cell_angstrom": [10.5, 10.5, 31.0], "elements": "O O Si O O O O O O O Si O O O Si Si O O Si Si O O Si Si O O Si O Si Si O Si Si Si Si Si O Si Si O Si O Si O O O O O Si O O O O O O Si O O O O O O O Si O O Si O O O O O Hf O O Hf O O O O O Hf Hf Hf O Hf O O O O Hf O O O Hf O O Hf Hf O O O O O O O Hf O O O Hf Hf Hf O O O O O O O O Hf O O O Hf Hf Hf O Hf O Hf O O Hf O O O O Hf Hf Hf O O O P O O P O O P O P O O O P P O O P O O O O O O O O P O", "tags": "0101110100101101000010010111110001110000000001010000111101111101111110002112122122111122222122111122112112122111211221212211211212222112112212211111111111111111111111111111", "positions_angstrom": [[8.918, 8.432, 8.637], [1.936, 9.846, 13.708], [9.775, 1.052, 7.403], [8.079, 10.312, 10.36], [9.438, 8.156, 11.166], [5.758, 0.623, 11.27], [4.837, 8.443, 8.235], [9.675, 6.639, 13.306], [6.283, 1.078, 8.851], [0.777, 1.049, 6.816], [6.376, 7.902, 12.072], [5.702, 6.305, 5.807], [0.746, 0.059, 11.296], [4.739, 6.568, 10.184], [7.134, 6.383, 6.679], [0.584, 10.382, 12.923], [3.78, 4.45, 5.552], [2.109, 9.531, 5.691], [1.842, 8.138, 6.532], [5.511, 2.351, 8.205], [7.284, 8.276, 16.692], [2.535, 3.349, 7.505], [4.111, 5.93, 6.202], [7.835, 3.981, 10.616], [6.579, 3.515, 7.982], [9.992, 9.315, 13.406], [0.483, 1.303, 10.226], [3.818, 4.939, 11.974], [9.175, 8.084, 12.773], [8.358, 8.735, 10.107], [4.159, 5.885, 7.826], [8.142, 3.76, 7.705], [2.794, 3.078, 9.075], [0.44, 2.711, 12.663], [2.304, 4.512, 11.582], [10.022, 5.277, 12.5], [8.94, 2.442, 7.104], [2.239, 0.499, 6.389], [9.228, 8.556, 7.046], [8.087, 7.658, 6.277], [5.133, 6.892, 8.67], [8.111, 5.044, 6.679], [3.501, 2.99, 6.241], [4.367, 2.756, 9.274], [4.866, 2.257, 6.731], [10.317, 2.446, 11.172], [2.849, 6.98, 5.884], [6.295, 4.52, 10.712], [3.508, 9.333, 8.564], [3.264, 0.193, 7.67], [6.653, 6.576, 8.221], [2.259, 8.384, 8.101], [6.951, 8.023, 10.535], [0.995, 5.476, 11.81], [1.98, 3.097, 12.328], [4.513, 10.158, 11.475], [0.204, 7.961, 6.589], [2.352, 4.333, 9.963], [7.636, 2.377, 10.846], [5.949, 6.402, 12.46], [5.047, 8.812, 12.185], [0.285, 1.359, 13.531], [8.663, 4.085, 9.215], [6.989, 1.0, 10.328], [3.643, 9.802, 10.137], [8.732, 4.929, 11.573], [5.185, 5.514, 11.344], [1.878, 1.811, 9.578], [7.592, 2.33, 16.31], [9.102, 10.183, 6.794], [2.8, 1.732, 5.458], [9.939, 0.973, 9.023], [10.704, 8.892, 24.932], [1.65, 0.935, 21.434], [10.325, 10.557, 19.152], [7.204, 3.645, 24.934], [5.29, 1.059, 16.784], [1.957, 4.938, 25.306], [3.704, 2.169, 23.544], [3.623, 5.345, 19.66], [10.702, 10.144, 23.348], [3.704, 3.643, 24.932], [3.369, 1.641, 16.946], [7.419, 7.385, 20.986], [4.19, 7.555, 16.14], [2.074, 4.152, 18.818], [8.954, 2.499, 25.358], [3.704, 7.42, 23.546], [7.205, 7.419, 23.546], [8.952, 10.188, 25.306], [8.954, 6.307, 23.833], [6.266, 5.837, 17.242], [10.705, 7.422, 23.542], [1.953, 2.497, 25.356], [1.102, 9.162, 17.944], [9.396, 11.386, 21.541], [3.699, 0.513, 12.626], [10.585, 5.219, 21.274], [3.704, 8.893, 24.933], [5.454, 2.497, 25.358], [1.137, 8.613, 19.926], [0.966, 5.731, 19.417], [10.703, 2.171, 23.545], [2.662, 7.721, 18.119], [5.663, 6.4, 21.673], [5.455, 7.747, 25.358], [5.552, 9.305, 16.355], [7.203, 10.143, 23.349], [10.703, 4.894, 23.352], [4.868, 2.987, 21.348], [5.311, 4.728, 20.6], [10.434, 9.691, 21.37], [7.205, 8.892, 24.933], [2.294, 5.841, 16.698], [8.983, 6.224, 21.669], [5.45, 4.938, 25.306], [8.95, 4.939, 25.308], [4.218, 9.764, 14.798], [7.204, 2.17, 23.546], [3.296, 2.414, 18.85], [8.956, 7.747, 25.358], [5.454, 1.057, 23.833], [8.872, 8.703, 21.448], [2.313, 10.646, 17.521], [3.704, 4.893, 23.348], [10.51, 2.148, 20.459], [3.38, 1.878, 20.8], [1.953, 1.058, 23.831], [0.406, 3.0, 18.492], [5.454, 6.308, 23.834], [5.453, 10.187, 25.306], [8.952, 1.058, 23.833], [7.204, 4.892, 23.35], [1.751, 3.422, 20.697], [2.526, 7.068, 20.15], [1.952, 10.188, 25.304], [5.077, 9.341, 18.296], [9.514, 3.631, 21.017], [3.704, 10.142, 23.349], [10.704, 3.643, 24.934], [9.358, 3.131, 17.132], [1.953, 6.308, 23.834], [1.953, 7.747, 25.358], [5.965, 3.832, 18.809], [2.889, 1.356, 14.913], [2.785, 7.362, 16.606], [8.225, 7.702, 19.003], [0.273, 4.354, 16.142], [9.174, 11.125, 18.251], [9.794, 0.97, 16.912], [1.786, 6.361, 21.776], [1.752, 4.585, 15.779], [1.68, 8.23, 16.052], [3.233, 10.645, 14.066], [2.162, 4.765, 14.402], [9.762, 8.544, 17.247], [6.329, 9.073, 20.454], [8.326, 8.511, 17.765], [6.46, 1.532, 15.635], [7.592, 8.328, 13.059], [6.89, 10.556, 15.396], [4.994, 9.416, 19.849], [5.743, 2.236, 14.575], [4.521, 10.814, 20.254], [2.511, 3.52, 16.681], [8.03, 10.074, 18.19], [6.989, 5.705, 19.725], [8.676, 1.893, 18.911], [3.963, 8.415, 20.358], [10.138, 3.909, 13.389], [6.847, 5.0, 18.29], [8.307, 4.53, 17.947]]}, "run_times": ["melt and quench of 2 cells with the learned potential PET-MAD, 64 runs (172 atoms): 2,562 to 6,478 s each on 4 vCPUs (AMD EPYC, Intel Xeon).", "r²SCAN relaxation, 127 runs (172 atoms): 106 to 929 s each on 16 vCPUs (AMD EPYC, Intel Xeon).", "HSE06 single point, 4 runs (172 atoms): 365 to 768 s each on 16 vCPUs (AMD EPYC, Intel Xeon)."]}